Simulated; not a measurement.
{"subject": "A step of wet etching: the Mo–O bond of MoO₂(OH)–OMoO₂OH, attacked in water by water, with no further water molecules", "context": "The cluster is a free molecule that stands for one site of MoO₃, as on the metal in an oxidising bath, with no lattice to hold it. A metal starts with at most four neighbours here, fewer than it has in many solids, and so may react far more easily than its film. Its levels include its uptake of water, which is taken to be fast, so they aren't like for like with a nonmetal's. It can take up only the case's own few waters, which it shares with any second metal, so it may still have too few. The etchant is met in rinses and every aqueous bath. Clusters and etchants are crossed systematically, so this needn't be a workable etch, and one step's rate isn't a film's etch rate.", "cluster_smiles": "[O]=[Mo](=[O])([OH])[O:2][Mo:1](=[O])(=[O])[OH]", "etchant_smiles": "[OH2:3]", "numbered_atoms": "1 is the centre, 2 leaves it, and 3 or an atom like it attacks. Protons on N, O, S and halogens are free to move, so the names are of the starting forms.", "total_charge": 0, "method": {"search": "A learned potential (OrbMol-v2), with a correction for the solvent that we fitted to DFT, searched at random for the complexes, intermediates and saddles, with protons passing directly or by way of the other molecules. It kept only paths on which the named etchant breaks the named bond, though a water may bind the centre too, and which leave the cluster's other bonds whole. So an attack by another of the molecules, on another bond or on a capping group may be faster. It also left out structures with a further bridge to a metal, which can be much lower. Most of that search ran on a quicker network that we taught to copy the potential, which then refined the lowest. A second search tried more of the waters on each metal, and other ways of sharing them and their protons, at the minima and saddles of the likelier paths, and a third did so again at those that then seemed to decide the barrier. DFT converged those that seemed clearly lower, and ωB97M-V chose among them. B3LYP-D4 binds each of a metal's ligands about 10 kJ/mol more weakly than ωB97M-V. That, and its liking for H₃O⁺, were then allowed for in choosing those forms, the paths and the side wells. All structures are closed shells, so no path by way of radicals, or of the solid's own electrons and holes, was searched.", "structures_and_vibrations": "B3LYP-D4 in PySCF, in a C-PCM continuum of water with SMD's radii (but at least 2 Å for metals), then converged the lowest candidates, followed each saddle downhill to both its ends by relaxations in short steps, and gave the vibrations, by differences of its forces. Its basis is def2-SVP on H to F, and def2-TZVP on heavier atoms without the main groups' f functions, with diffuse functions on N, chalcogens and halogens. Every structure, vibration and energy here is from DFT or beyond. ", "energies": "Final energies are single points by PySCF, in the def2-TZVPD basis with density fitting, in SMD's continuum of water at 25 °C, with SMD18's radii for Br and I and at least 2 Å for each metal. Elements past Kr have def2's scalar-relativistic core potentials, and there is no other relativity, no spin–orbit coupling and no counterpoise correction. The second continuum is C-PCM, with 1.2 times the van der Waals radii (1.32 Å for H, and at least 2.4 Å for metals) and no surface tensions. The values in a vacuum are on the same structures. There most ions with two or more negative charges don't bind their last electrons, which only the basis holds in. CCSD(T) is a composite estimate of its basis limit in a vacuum, with ωB97M-V's solvation energy added: Hartree–Fock in quadruple zeta, MP2's correlation extrapolated from triple and quadruple zeta (both by PySCF), and Psi4's DLPNO-CCSD(T) less its local MP2 in triple zeta, with its normal cut-offs, but for a tight one on pairs and looser ones on triples. The bases are jun-cc-pV(n+d)Z for H, B to F and Al to Cl, cc-pwCVnZ for the d block, and aug-cc-pwCVnZ less its highest diffuse shell for the heavier p block, with core potentials from Cu on. The d block's outer cores and the heavier p block's d shells are correlated, and other cores are frozen. On 14 small reactions of ours, the local approximation was 0.014 eV (0.6% of their mean size) from canonical CCSD(T) on average, and at most 0.04 eV (3%), and bound every complex a little too weakly.", "charges_and_bond_orders": "Charges, Wiberg's bond orders (both in intrinsic atomic orbitals) and frontier levels are ωB97M-V's in SMD. Atoms are numbered by their lines in that point's own structure, and angles are in degrees.", "free_energies": "A free energy adds to each method's energy the zero-point and thermal terms of a rigid rotor and harmonic oscillator, with Grimme's free-rotor entropy for soft modes, at 1 mol/L. Each state is the lowest arrangement that was found for it, with no symmetry number or entropy of conformers, so values are for one bond. Changes of conformer and of hydrogen bonds, the moves of protons away from an intermediate's centre or within the reactants' and products' complexes, and a metal's uptake of water are all taken to be fast.", "barriers_and_rates": "The barrier is the largest rise in free energy along the path, from the separate reactants, their complex, or any intermediate that is reached before that rise's top. B3LYP-D4, with estimated thermal terms, judges which minima off the path are so reached. But where such a minimum seemed deep enough to raise the barrier, and its way in lay within about 30 kJ/mol of that top, ωB97M-V at 25 °C settles it for all methods. Every method's barrier is along the path that is lowest by ωB97M-V, which needn't be its own lowest. Rates are Eyring's, with no tunnelling or recrossing. The continuum is that of pure water at 25 °C at every temperature, which is a rough stand-in for a hot or concentrated bath, and its own entropy is counted in the energy. Bringing molecules together costs a gas's entropy here, so a barrier from the separate reactants probably grows too fast with temperature, by roughly 15 kJ/mol in 100 K, and these rates give no reliable activation energy."}, "known_errors": "These calculations missed their check against measurements, in every method. On 31 measured rates of molecules in water, ωB97M-V's barriers are 13 kJ/mol (17%) off on average, which is over a hundredfold in rate. It orders 49 of 53 clearly different pairs of molecules' rates rightly, but its differences are about as far off as the measured ones are large. Against 19 etch rates of Si, Ge and their compounds, each taken as one site's barrier, it's 27 kJ/mol (30%) off, and orders only 16 of 21 clear pairs rightly, so it doesn't predict selectivities. Its 22 activation energies are 30 kJ/mol (51%) too low on average. No molecule tested an oxidation, fluoride's attack on Si, or any bond of Si or Ge but Si–O, and nothing tested HfO₂, ZrO₂, a low-k film or any III–V compound but AlN. For metals, ωB97M-V's barriers are 15 kJ/mol (29%) too low on average for eight exchanges on dissolved Al and Ga. Against nine etch rates of metals' oxides they are 44 (54%) too low, and order only 8 of 14 clear pairs rightly. In our own tests, three new searches in place of the one, with an earlier and less thorough way of following them up, moved 102 barriers by 4 kJ/mol (6%) on average, 13 of them by over 10, and by at most 26. Converging and vibrating the structures again in a triple-zeta basis on every atom moved 21 smaller cases' barriers by 1.2 kJ/mol (1.4%) on average, and by at most 4. The forces leave out the grid's response. Adding it, on a finer grid, moved 34 structures' free energies by 0.3 kJ/mol on average (0.4% of a typical barrier), and by at most 3.", "separate_reactants": {"about": "The zero of every level is the cluster alone at 1 mol/L, and the etchant together with its waters at 55.3 mol/L, each in the continuum. Its metal has taken up no more water there, so the other levels include any that it then binds.", "cluster": {"centre": "Mo6", "centre's_charge": 1.97, "centre's_neighbours": [{"atoms": "Mo6–O5", "group": "O(Mo), which leaves", "length_ang": 1.88, "bond_order": 0.76, "charge": -0.8, "hydrogen_bonds_accepted": 0}, {"atoms": "Mo6–O7", "group": "O", "length_ang": 1.697, "bond_order": 1.72, "charge": -0.62, "hydrogen_bonds_accepted": 0, "angle_from_the_leaving_atom": 110}, {"atoms": "Mo6–O8", "group": "O", "length_ang": 1.695, "bond_order": 1.73, "charge": -0.61, "hydrogen_bonds_accepted": 0, "angle_from_the_leaving_atom": 108}, {"atoms": "Mo6–O9", "group": "OH", "length_ang": 1.867, "bond_order": 0.87, "charge": -0.77, "hydrogen_bonds_accepted": 0, "angle_from_the_leaving_atom": 111}], "highest_filled_eV": -11.493, "lowest_empty_eV": -0.696, "imaginary_modes_counted_as_real_per_cm": ["28i"]}, "etchant_with_its_waters": {"molecules": "H₂O", "highest_filled_eV": -11.678}}, "mechanism": "hydrolysis, in which the metal's uptake of water isn't counted as a step of its own", "lowest_path_found": [{"point": "the reactants' complex", "molecules": "Mo₂H₂O₇ + H₂O", "free_energy_at_25_C_kJ_per_mol": {"ωB97M-V": 7.6, "PBE0-D3(BJ)": 0.2, "r²SCAN-D4": -1.2, "LC-ωPBE-D3(BJ)": 7.9, "ωB97M-V in C-PCM": 7.1}, "energy_without_thermal_terms_by_ωB97M-V_kJ_per_mol": -26.8, "centre": "Mo6", "centre's_charge": 1.98, "centre's_neighbours": [{"atoms": "Mo6–O5", "group": "O(Mo), which leaves", "length_ang": 1.871, "bond_order": 0.8, "charge": -0.8, "hydrogen_bonds_accepted": 0}, {"atoms": "Mo6–O7", "group": "O", "length_ang": 1.697, "bond_order": 1.73, "charge": -0.61, "hydrogen_bonds_accepted": 0, "angle_from_the_leaving_atom": 109}, {"atoms": "Mo6–O8", "group": "O", "length_ang": 1.702, "bond_order": 1.67, "charge": -0.62, "hydrogen_bonds_accepted": 1, "angle_from_the_leaving_atom": 109}, {"atoms": "Mo6–O9", "group": "OH", "length_ang": 1.867, "bond_order": 0.88, "charge": -0.76, "hydrogen_bonds_accepted": 0, "angle_from_the_leaving_atom": 111}]}, {"point": "saddle 1", "what": "Between the two ends of its descents, Mo6–O5 breaks.", "unstable_mode_per_cm": "69i", "that_mode_mostly_changes": ["O5–Mo6"], "free_energy_at_25_C_kJ_per_mol": {"ωB97M-V": 32.5, "PBE0-D3(BJ)": 35.1, "r²SCAN-D4": 30.2, "LC-ωPBE-D3(BJ)": 35.2, "ωB97M-V in C-PCM": 24.2}, "energy_without_thermal_terms_by_ωB97M-V_kJ_per_mol": -0.3, "centre": "Mo6", "centre's_charge": 1.95, "centre's_neighbours": [{"atoms": "Mo6–O5", "group": "OH(Mo), which leaves", "length_ang": 3.07, "bond_order": 0.03, "charge": -0.78, "hydrogen_bonds_accepted": 1}, {"atoms": "Mo6–O7", "group": "O", "length_ang": 1.703, "bond_order": 1.66, "charge": -0.64, "hydrogen_bonds_accepted": 0, "angle_from_the_leaving_atom": 77}, {"atoms": "Mo6–O8", "group": "O", "length_ang": 1.697, "bond_order": 1.74, "charge": -0.61, "hydrogen_bonds_accepted": 0, "angle_from_the_leaving_atom": 170}, {"atoms": "Mo6–O9", "group": "OH", "length_ang": 1.876, "bond_order": 0.85, "charge": -0.78, "hydrogen_bonds_accepted": 0, "angle_from_the_leaving_atom": 64}, {"atoms": "Mo6–O10", "group": "OH", "length_ang": 1.875, "bond_order": 0.84, "charge": -0.78, "hydrogen_bonds_accepted": 0, "angle_from_the_leaving_atom": 78}], "other_imaginary_modes_counted_as_real_per_cm": ["24i"]}, {"point": "the products' complex", "molecules": "2 MoH₂O₄", "free_energy_at_25_C_kJ_per_mol": {"ωB97M-V": 28.1, "PBE0-D3(BJ)": 22.6, "r²SCAN-D4": 20.2, "LC-ωPBE-D3(BJ)": 30.4, "ωB97M-V in C-PCM": 47.1}, "energy_without_thermal_terms_by_ωB97M-V_kJ_per_mol": -10.5, "centre": "Mo6", "centre's_charge": 1.98, "centre's_neighbours": [{"atoms": "Mo6–O5", "group": "OH(Mo), which leaves", "length_ang": 3.829, "bond_order": 0, "charge": -0.77, "hydrogen_bonds_accepted": 0}, {"atoms": "Mo6–O7", "group": "O", "length_ang": 1.711, "bond_order": 1.62, "charge": -0.64, "hydrogen_bonds_accepted": 1}, {"atoms": "Mo6–O8", "group": "O", "length_ang": 1.693, "bond_order": 1.76, "charge": -0.6, "hydrogen_bonds_accepted": 0}, {"atoms": "Mo6–O9", "group": "OH", "length_ang": 1.857, "bond_order": 0.91, "charge": -0.76, "hydrogen_bonds_accepted": 0}, {"atoms": "Mo6–O10", "group": "OH", "length_ang": 1.884, "bond_order": 0.8, "charge": -0.77, "hydrogen_bonds_accepted": 1}]}], "barrier": {"at_25_C_kJ_per_mol": {"ωB97M-V": 32.5, "PBE0-D3(BJ)": 35.1, "r²SCAN-D4": 31.4, "LC-ωPBE-D3(BJ)": 35.2, "ωB97M-V in C-PCM": 47.1}, "range_over_the_methods_kJ_per_mol": 15.7, "that_range_as_percent_of_ωB97M-V's_barrier": 48, "by_ωB97M-V_it_runs": "from the separate reactants to saddle 1", "its_parts_by_ωB97M-V_kJ_per_mol": {"energy_in_a_vacuum": -19.6, "the_continuum": 19.3, "zero_point_energy": 6.0, "thermal_enthalpy": -2.4, "minus_T_times_entropy": 29.2}, "the_same_rise_by_the_structures'_B3LYP-D4_kJ_per_mol": 41.1}, "rates": [{"celsius": 25, "barrier_by_ωB97M-V_kJ_per_mol": 32.5, "log10_of_the_rate_per_second_in_pure_water": {"ωB97M-V": 7.1, "PBE0-D3(BJ)": 6.6, "r²SCAN-D4": 7.3, "LC-ωPBE-D3(BJ)": 6.6, "ωB97M-V in C-PCM": 4.5}}, {"celsius": 80, "barrier_by_ωB97M-V_kJ_per_mol": 38.0, "log10_of_the_rate_per_second_in_pure_water": {"ωB97M-V": 7.2, "PBE0-D3(BJ)": 6.9, "r²SCAN-D4": 7.6, "LC-ωPBE-D3(BJ)": 6.8, "ωB97M-V in C-PCM": 5.0}}, {"celsius": 160, "barrier_by_ωB97M-V_kJ_per_mol": 46.0, "log10_of_the_rate_per_second_in_pure_water": {"ωB97M-V": 7.4, "PBE0-D3(BJ)": 7.1, "r²SCAN-D4": 7.7, "LC-ωPBE-D3(BJ)": 7.1, "ωB97M-V in C-PCM": 5.5}}], "net_reaction": {"about": "That bond's reaction with the neutral reagent, between separate molecules in the continuum with no explicit water, each at 1 mol/L but for water, which is pure. Against eight measured equilibria, ωB97M-V's net reactions are 28 kJ/mol (109%) too favourable for the four in which HF replaces a borate's OH, and 6 (47%) off on average for the rest.", "smiles": "O + [O]=[Mo](=[O])([OH])[O][Mo](=[O])(=[O])[OH] >> [O]=[Mo](=[O])([OH])[OH] + [O]=[Mo](=[O])([OH])[OH]", "free_energy_at_25_C_kJ_per_mol": {"ωB97M-V": 1.7, "PBE0-D3(BJ)": 5.8, "r²SCAN-D4": 2.4, "LC-ωPBE-D3(BJ)": 6.6, "CCSD(T)": 15.6, "ωB97M-V in C-PCM": -2.0}, "energy_without_thermal_terms_by_ωB97M-V_kJ_per_mol": 19.5}, "starts_in_the_search": 12013, "series": ["MO₂(OH)–OMO₂OH, in which what changes is the element M", "MoO₂(OH)–OMoO₂OH with each etchant"], "structures_ang": {"the separate cluster": ["O 0.013 0.832 -2.370", "Mo 0.244 -0.690 -1.662", "O 1.974 -1.318 -1.981", "O -0.847 -1.778 -2.377", "O -0.124 -0.597 0.179", "Mo -0.273 0.577 1.640", "O 0.750 1.913 1.423", "O 0.221 -0.248 3.037", "O -2.016 1.222 1.820", "H 2.702 -0.685 -2.125", "H -2.645 0.774 2.417"], "the reactants' complex": ["O 2.253 -2.740 0.779", "Mo 1.572 -1.320 0.137", "O 2.384 -0.932 -1.307", "O 1.779 0.036 1.363", "O -0.264 -1.575 -0.246", "Mo -1.751 -0.558 -0.754", "O -2.283 -1.067 -2.283", "O -1.298 1.080 -0.860", "O -3.162 -0.795 0.445", "O 0.897 2.313 0.539", "H 1.517 0.982 1.056", "H -3.251 -0.198 1.212", "H 0.127 2.015 0.013", "H 1.482 2.759 -0.094"], "saddle 1": ["O -2.642 0.272 -0.580", "Mo -1.665 1.036 0.580", "O -2.656 1.661 1.805", "O -0.741 2.491 -0.157", "O -0.495 -0.270 1.270", "Mo 1.356 -1.086 -1.040", "O 0.430 0.177 -1.709", "O 2.262 -1.812 -2.277", "O 0.239 -2.427 -0.350", "O 2.575 -0.415 0.216", "H -0.342 2.356 -1.039", "H -0.410 -2.063 0.290", "H 2.304 0.325 0.790", "H -0.215 -0.244 2.203"], "the products' complex": ["O -0.610 0.278 -3.731", "Mo -0.324 0.240 -2.059", "O -1.812 0.411 -1.220", "O 0.805 1.649 -1.599", "O 0.471 -1.383 -1.618", "Mo 0.181 0.119 1.892", "O 1.013 1.432 1.177", "O 0.360 0.187 3.575", "O -1.630 0.239 1.503", "O 0.885 -1.460 1.143", "H 0.928 1.761 -0.623", "H -1.842 0.375 0.540", "H 0.970 -2.274 1.673", "H 0.603 -1.575 -0.653"]}, "run_times": ["search by a learned potential (OrbMol-v2) plus a model of solvation, 4 runs (11 to 14 atoms): 103 to 809 s each on 16 vCPUs (AMD EPYC, Intel Xeon).", "convergence of saddles, with the descents to their ends, by B3LYP-D4 in C-PCM water, in PySCF (14 atoms): 617 s on 8 vCPUs (AMD EPYC).", "relaxation of the lowest candidates by B3LYP-D4 in C-PCM water, in PySCF, 4 runs (11 to 14 atoms): 104 to 548 s each on 8 vCPUs (AMD EPYC, Intel Xeon).", "vibrations by B3LYP-D4 in C-PCM water, in PySCF, 4 runs (11 to 14 atoms): 165 to 303 s each on 16 vCPUs (AMD EPYC, Intel Xeon).", "def2-TZVPD single points in PySCF, in four functionals in SMD water, and in ωB97M-V also in C-PCM and a vacuum, 6 runs (3 to 14 atoms): 18 to 695 s each on 4 vCPUs (AMD EPYC, Intel Xeon).", "search by a learned potential (OrbMol-v2) plus a model of solvation, 2 runs (3 to 7 atoms): 10 to 157 s each on 4 vCPUs (AMD EPYC).", "relaxation of the lowest candidates by B3LYP-D4 in C-PCM water, in PySCF, 2 runs (3 to 7 atoms): 17 to 100 s each on 4 vCPUs (AMD EPYC).", "vibrations by B3LYP-D4 in C-PCM water, in PySCF, 2 runs (3 to 7 atoms): 7 to 68 s each on 4 vCPUs (AMD EPYC)."]}